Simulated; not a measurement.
{"formula": "LaY4Ag5", "space_group": "P4/mmm", "property": "relaxed structure and formation energy", "method": {"name": "r²SCAN", "program": "dft", "known_error": "On alloys and other crystals with few anions or none in our tests, it missed measured formation enthalpies by 0.05 eV per atom and volumes by 1.5% on average. Its competing phases and elements may have used any of our builds. Put on one zero, their energies agreed within 0.13 meV per atom in nine of ten, but about one magnetic run in fifty ended in another state."}, "notes": ["A learned potential took the relaxation's first steps, and DFT finished it. No distortion of lower symmetry was looked for, except any that an order of spins or orbitals brings, so the crystal may be unstable against one.", "The hull is built from a list of measured and predicted phases of these elements, in the same method. Most of those were relaxed by a learned potential and then loosely by DFT, which in a few left the potential's cell as it was.", "In our tests the cohesive energies of 22 transition metals missed by 0.4 eV per atom on average, and a compound carries its elements' errors in proportion.", "The states at the Fermi level are averaged over about 0.1 eV.", "A label such as Y1 counts that element's sites, in the structure's order.", "The formation energy is relative to double hcp La, hcp Y (ferromagnetic in r²SCAN, unlike the real metal; the moments lower that metal by about 40 meV per Y atom) and fcc Ag.", "Our list of phases has no other structure of this formula, so none was compared."], "structure": {"cell": {"a": 3.651, "c": 18.421}, "sites": [["La", "1a", 0, 0, 0], ["Y", "2g", 0, 0, 0.2071], ["Y", "2g", 0, 0, 0.4024], ["Ag", "1d", 0.5, 0.5, 0.5], ["Ag", "2h", 0.5, 0.5, 0.1146], ["Ag", "2h", 0.5, 0.5, 0.3042]], "relaxed_in": "r²SCAN", "before_relaxation": {"source": "a calculated one from the Open Quantum Materials Database", "space_group": "P4/mmm", "cell": {"a": 3.632, "c": 18.637}, "sites": [["La", "1a", 0, 0, 0], ["Y", "2g", 0, 0, 0.2063], ["Y", "2g", 0, 0, 0.402], ["Ag", "1d", 0.5, 0.5, 0.5], ["Ag", "2h", 0.5, 0.5, 0.113], ["Ag", "2h", 0.5, 0.5, 0.3041]]}}, "values": {"formation_energy_eV_per_atom": -0.309, "energy_above_hull_meV_per_atom": 3, "cohesive_energy_eV_per_atom": 3.79, "band_gap_eV": 0.0, "states_at_fermi_level_per_eV_per_atom": 0.62, "unenhanced_sommerfeld_coefficient_mJ_per_K2_per_mol_of_atoms": 1.45, "density_g_per_cm3": 6.99, "volume_Å3_per_atom": 24.55, "magnetic_order": "none", "dimensions_of_bonding": 3, "is_polar": false, "nearest_neighbours_Å": {"Y–Ag": 3.09, "La–Ag": 3.34}, "neighbours": {"La": "8 Ag at 3.34 Å, 4 La at 3.65 Å and 2 Y at 3.82 Å", "Y1": "8 Ag (4 at 3.09 and 4 at 3.14 Å), 5 Y (1 at 3.60 and 4 at 3.65 Å) and 1 La at 3.82 Å", "Y2": "8 Ag at 3.15 Å and 6 Y (1 at 3.59, 1 at 3.60 and 4 at 3.65 Å)", "Ag1": "8 Y at 3.15 Å and 6 Ag (2 at 3.61 and 4 at 3.65 Å)", "Ag2": "4 Y at 3.09 Å, 4 La at 3.34 Å and 5 Ag (1 at 3.49 and 4 at 3.65 Å)", "Ag3": "8 Y (4 at 3.14 and 4 at 3.15 Å) and 6 Ag (1 at 3.49, 1 at 3.61 and 4 at 3.65 Å)"}, "lowest_mixture_of_other_formulas": [{"formula": "YAg", "space_group": "Pm-3m", "share_of_atoms": 0.8, "formation_energy_eV_per_atom": -0.323, "structure_is_from": "the Materials Project"}, {"formula": "LaAg", "space_group": "Pnma", "share_of_atoms": 0.2, "formation_energy_eV_per_atom": -0.268, "structure_is_by_analogy": true}], "energy_above_that_mixture_meV_per_atom": 3}, "notes_on_the_results": {"notes": ["The relaxed crystal is itself among the listed phases, one from OQMD.", "No lower state came from starting with parallel or opposed spins."]}, "run_times": {"relaxation_and_ground_state": ["The learned potential PET-MAD, first guess at the structure, which DFT may not use (10 atoms): 13 s on 4 vCPUs (AMD EPYC).", "r²SCAN single point, 9 runs: from 5 s (10 atoms, 128 k-points, light settings) to 33 s (20 atoms, 64 k-points, spin-polarised, light settings) on 4 vCPUs (AMD EPYC), summing to 2.2 min.", "r²SCAN single point, 3 runs (20 atoms, spin-polarised, light settings): from 13 s (98 k-points) to 39 s (81 k-points) on 16 vCPUs (AMD EPYC), summing to 71 s.", "r²SCAN relaxation (10 atoms, 144 k-points, 4 steps): 11 s on 4 vCPUs (AMD EPYC).", "r²SCAN relaxation (10 atoms, 392 k-points, 5 steps): 17 s on 16 vCPUs (AMD EPYC).", "r²SCAN single point with band energies (10 atoms, 256 k-points, bands at 124 k-points): 12 s on 16 vCPUs (AMD EPYC).", "Together these used 37 vCPU-minutes."]}}